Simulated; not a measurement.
{"material": "amorphous Co₇₀B₂₄Fe₆", "nominal_atomic_percent": {"B": 24.0, "Co": 70.0, "Fe": 6.0}, "how_its_cells_were_made": "The learned potential PET-OMat-S 1.0 cooled 4 melts of about 100 atoms (starting temperature 2400 to 2800 K) at 67 to 76 K/ps, with its pressure corrected to DFT's, to 45% of their starting temperature, and then to 300 K in a few ps. VASP, in r²SCAN at one k-point, with collinear spin from a ferromagnetic start, then relaxed each glass's atoms and volume at 0 K. So fast a quench leaves more disorder than a real glass has, and the composition may really crystallise or unmix.", "cell": "Number 1 of 4. One cell's values scatter about the glass's.", "atoms_in_the_cell": {"B": 24, "Co": 70, "Fe": 6}, "structure": {"method": "A learned potential's quench, relaxed in r²SCAN by VASP.", "cubic_cell_side_angstrom": 9.867, "positions_angstrom": {"B": [[7.49, 9.4, 2.64], [0.22, 3.39, 8.42], [9.02, 1.75, 1.02], [0.78, 0.1, 5.78], [8.3, 4.92, 6.39], [6.62, 6.87, 5.06], [9.86, 5.16, 8.79], [3.56, 4.72, 0.47], [7.89, 3.47, 3.31], [1.96, 0.42, 0.72], [4.3, 3.64, 7.32], [0.7, 6.91, 6.32], [9.47, 7.97, 9.06], [5.69, 1.66, 0.93], [1.01, 2.85, 6.02], [1.79, 7.48, 1.54], [7.16, 0.18, 4.35], [4.23, 9.45, 2.76], [1.77, 1.5, 2.18], [3.82, 9.68, 6.82], [3.54, 6.19, 4.61], [7.05, 4.21, 0.23], [8.58, 6.35, 1.7], [6.78, 6.93, 1.51]], "Co": [[3.34, 7.24, 2.87], [3.28, 5.26, 8.03], [2.76, 0.65, 8.7], [9.1, 9.01, 4.07], [0.04, 0.16, 1.77], [0.29, 7.33, 2.8], [7.1, 5.04, 2.1], [9.44, 3.34, 4.67], [4.93, 6.01, 1.28], [7.24, 4.9, 4.76], [5.74, 3.59, 3.5], [2.19, 2.97, 7.69], [3.69, 8.67, 0.74], [1.03, 2.12, 0.08], [4.67, 1.6, 7.47], [6.34, 3.57, 6.84], [3.49, 1.45, 3.62], [8.77, 0.83, 5.61], [8.54, 2.26, 9.08], [3.58, 8.03, 8.32], [5.67, 8.63, 3.93], [0.92, 0.94, 4.02], [7.34, 2.72, 1.53], [2.66, 3.22, 1.66], [1.89, 3.11, 4.0], [2.53, 1.31, 5.98], [6.73, 6.33, 7.07], [7.63, 7.32, 3.29], [8.88, 6.63, 5.28], [3.63, 4.63, 3.34], [5.86, 8.63, 1.63], [6.24, 2.6, 9.07], [5.62, 8.92, 7.42], [4.81, 7.57, 5.79], [9.38, 0.1, 9.25], [5.44, 6.18, 3.59], [5.85, 1.05, 2.9], [7.02, 2.28, 5.0], [3.8, 1.13, 1.31], [7.57, 6.2, 9.69], [5.41, 0.49, 5.51], [2.87, 6.54, 0.2], [2.17, 9.31, 2.51], [1.37, 6.77, 8.21], [0.44, 4.8, 6.76], [1.25, 8.17, 4.8], [8.01, 4.41, 8.3], [7.56, 8.53, 8.55], [7.24, 0.93, 7.52], [0.48, 1.26, 7.49], [9.51, 8.71, 6.93], [8.93, 6.57, 7.75], [2.74, 6.75, 6.3], [1.96, 8.96, 7.03], [0.25, 6.52, 0.43], [9.22, 5.17, 3.21], [7.34, 8.59, 5.84], [1.42, 8.59, 9.75], [8.39, 1.37, 3.21], [8.39, 8.26, 1.04], [3.32, 9.18, 4.75], [4.91, 5.14, 5.79], [5.55, 7.42, 9.38], [9.16, 4.26, 0.67], [1.4, 5.79, 4.44], [0.17, 2.87, 2.36], [8.71, 2.84, 6.74], [1.67, 4.45, 9.59], [7.37, 0.51, 0.68], [3.76, 2.91, 9.34]], "Fe": [[4.53, 2.75, 5.28], [5.1, 3.62, 1.3], [5.45, 4.98, 8.79], [2.69, 4.31, 5.79], [1.54, 5.24, 2.09], [5.24, 0.19, 9.37]]}}, "density": {"method": "The volume that VASP's r²SCAN gave after the learned potential's quench.", "known_error": "Against 31 measured amorphous metals it was 3% high on average, and its root-mean-square error in a change was 9%.", "g_per_cm3": 8.16}}